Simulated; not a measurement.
{"formula": "BaAu2GaAl", "space_group": "P4/nmm", "property": "Bader charges", "method": {"name": "r²SCAN, with Bader's analysis of the density", "program": "our DFT code", "known_error": "In our tests on over 100 crystals, our DFT code's and VASP's mean charges of an element differed by 0.01 e in the median, and by about 0.3 e at most, in perchlorates, where our DFT code's match a calculation with all the electrons."}, "notes": ["Sites are numbered by element in the order of the structure's list, and are given only where an element's atoms differ by 0.05 e or more.", "A Bader charge is not an oxidation state: in a salt it's usually smaller, and in an alloy it also counts how the atoms share the space.", "Our own script averages the atoms' charges, and gives any maximum of the density on a bond between two like atoms of a non-metal or metalloid to those atoms.", "Electrons between the atoms, as in an electride, count as an atom's unless the density has a maximum there.", "The values leave out spin–orbit coupling."], "values": {"mean_charges_e": {"Ba": 1.3, "Au": -1.54, "Ga": 0.25, "Al": 1.53}, "charges_of_unlike_sites_e": {"Au1": -1.65, "Au2": -1.43}, "mean_basin_volumes_Å3": {"Ba": 25.2, "Au": 30.2, "Ga": 18.1, "Al": 10.3}}, "structure": {"origin_choice": 2, "cell": {"a": 4.701, "c": 10.321}, "sites": [["Ba", "2c", 0.25, 0.25, 0.2548], ["Au", "2a", 0.75, 0.25, 0], ["Au", "2c", 0.25, 0.25, 0.6309], ["Ga", "2b", 0.75, 0.25, 0.5], ["Al", "2c", 0.25, 0.25, 0.8856]], "relaxed_in": "r²SCAN", "starting_structure": "a calculated one from the Open Quantum Materials Database"}, "ground_state": {"method": "r²SCAN", "program": "our DFT code", "energy_above_hull_meV_per_atom": 54, "magnetic_order": "none"}, "run_times": {"this_property": ["Our DFT code, r²SCAN single point with Bader charges (10 atoms, 384 k-points): 30 s on 4 vCPUs (AMD EPYC)."]}}